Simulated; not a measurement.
{"formula": "Cu3SbS4", "space_group": "I-42m", "property": "dilute substitutional solute", "of": {"solute": "Al"}, "method": {"name": "r²SCAN supercell, relaxed in a fixed cell and corrected for its strain", "program": "dft", "known_error": "In pure non-magnetic metals, plain r²SCAN missed 22 measured heats of solution by 0.13 eV on average and up to 0.5, 32 changes of volume by 0.6 Å³ and up to 3.8, with transition metals' the worst, and 18 bindings with a vacancy by 0.07 eV and up to 0.2, and all three heats at saturation were 0.3 to 0.7 eV too high; no compound was checked."}, "notes": ["One atom of Al took the place of one of Sb or Cu or S in a supercell of 48 atoms that repeats every 10.0 Å, and the atoms were relaxed in the fixed cell. Each of four unlike sites was calculated.", "An element's sites are numbered in the order in which the structure lists them.", "The values leave out spin–orbit coupling.", "The remaining notes are on the crystal's structure and ground state.", "r²SCAN puts Cu's and Ag's filled d levels too high, so such a compound's gap is typically 0.6 to 1.1 eV too narrow, and can close."], "structure": {"cell": {"a": 5.373, "c": 10.735}, "sites": [["Cu", "2a", 0, 0, 0], ["Cu", "4d", 0, 0.5, 0.25], ["Sb", "2b", 0, 0, 0.5], ["S", "8i", 0.2383, 0.2383, 0.1317]], "relaxed_in": "r²SCAN", "starting_structure": "a measured one from the Crystallography Open Database"}, "values": {"replaces": "Sb", "heat_of_solution_from_its_element_eV": -3.59, "chemical_potential_of_the_replaced_atom_for_that_heat_from_its_element_eV": -0.85, "heat_of_solution_at_saturation_eV": -0.23, "change_of_volume_Å3_per_solute_atom": -13.5}, "ground_state": {"method": "r²SCAN", "program": "dft", "energy_above_hull_meV_per_atom": 15, "magnetic_order": "none"}, "notes_on_the_results": {"notes": ["Its heat of solution on Sb is −3.59 eV, counted from fcc Al (space group Fm-3m), so dissolving it gives off heat. That is for the growth of the host that favours the solute most, with a chemical potential, counted from the element at 0 K, of −0.85 eV for Sb, in equilibrium with elemental S, solid Cu₉Sb₄S₁₂ (structure by analogy) and solid CuS from our own calculations. The heat would be −1.74 eV on Cu2, −1.73 eV on Cu1 and 1.64 eV on S, in the growth that favours each. At saturation the heat on Sb is −0.23 eV, with chemical potentials, counted from the elements at 0 K, of −3.36 eV for Al and −0.85 eV for Sb, in equilibrium with elemental S, solid Cu₉Sb₄S₁₂ (structure by analogy), solid CuS from our own calculations and solid Cu₃AlS₄ from our own calculations. That heat depends on how stable solid Cu₉Sb₄S₁₂, solid CuS and solid Cu₃AlS₄ really are, for which only a predicted structure was used. With little or no cost even then, it may dissolve far beyond the dilute limit, or form a compound that isn't listed.", "With the Al on Sb, relaxing moves the nearest atoms: 4 S by 0.16 Å inwards. The Al stays on the site, and as nearest neighbours has 4 S at 2.28 Å. By the cell's stress and the host's bulk modulus, each atom of Al would shrink the crystal by 13.5 Å³, or 70% of a mean atom's volume. For the fixed cell's strain, 0.03 eV has been taken off its energy there. For a large misfit, larger cells changed the heats by up to 0.2 eV in our three tests, and may change them by more. This state has no moments, and no run started with one on the solute.", "On Cu2 the Al would change the volume by +14.0 Å³, and has 4 S at 2.27 Å. On Cu1 it would change the volume by +13.5 Å³, and has 4 S at 2.26 Å. On S it would change the volume by +10.2 Å³, ends 0.58 Å off the site, and has 3 Cu at 2.46 Å and 1 Sb at 2.91 Å.", "No site between the atoms was calculated. Each cell was relaxed again after the Al had been pushed 0.3 Å off its place, so that no symmetry could hold it. That gained no more than 0.02 eV. A lower form may still have been missed. Zero-point motion and the entropy of vibrations are left out."]}, "run_times": {"this_property": ["Choice of a supercell: 2 s on 16 vCPUs (Intel Xeon).", "r²SCAN single point (8 atoms, 1,050 k-points): 47 s on 16 vCPUs (AMD EPYC).", "r²SCAN single point, 10 runs: from 28 s (8 atoms, 1,050 k-points) to 4.0 min (48 atoms, 175 k-points) on 16 vCPUs (AMD EPYC), summing to 20 min.", "r²SCAN relaxation in a fixed cell, 12 runs (48 atoms, 3×3×3 k-mesh): from 51 s (4 steps) to 92 s (7 steps) on 16 vCPUs (AMD EPYC), summing to 14 min.", "Together these used 9.2 vCPU-hours.", "Its runs, timed or not, include those on the perfect crystal, but not any shared ones behind its elements' energies and its competing phases."]}}